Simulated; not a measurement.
{"formula": "Rb3CeSc3Se8", "space_group": "R-3m", "property": "effective masses", "method": {"name": "r²SCAN+rVV10 without spin–orbit coupling or phonons, as the bare bands' conductivity masses, averaged over each edge's carriers at 300 K", "program": "The DFT code and BoltzTraP2 26.3.1"}, "notes": ["A carrier's mass is the harmonic mean over directions.", "The distance to the next band is the least at one k-point, among the states within 0.1 eV of the edge.", "A density-of-states mass gives the effective density of states at 300 K, and can lie under the conductivity mass where a band isn't parabolic.", "Spin–orbit coupling splits a degenerate valence top, and can make the holes' density-of-states mass lighter.", "Values are capped at 50 mₑ. A heavier mass is only rough, and the interpolation's noise can make it far too light.", "Coordinates of k are in the reciprocal axes of the conventional cell.", "The remaining notes are on the crystal's structure and ground state.", "r²SCAN leaves the 4f electron of trivalent Ce at the Fermi level, which can make an insulator a metal. A partly filled 4f shell has several states in r²SCAN, and a calculation can end in one that is up to 0.1 eV per atom above the lowest."], "caution": "Some of these results are doubtful; see the notes after them.", "structure": {"cell": {"a": 7.999, "c": 23.849}, "sites": [["Rb", "9d", 0.5, 0, 0.5], ["Ce", "3a", 0, 0, 0], ["Sc", "9e", 0.5, 0, 0], ["Se", "6c", 0, 0, 0.2713], ["Se", "18h", 0.1598, 0.8402, 0.6029]], "relaxed_in": "r²SCAN+rVV10", "starting_structure": "a calculated one from the Alexandria database"}, "values": {"electron_mass_mₑ": "over 50", "electron_masses_by_direction_mₑ": {"in the ab plane": "over 50", "along c": "over 50"}, "electron_density_of_states_mass_mₑ": 30, "effective_density_of_conduction_states_at_300_K_per_cm3": 4.1e+21, "conduction_bottom_at": "zone-boundary point k = (0, 0, 1.5)", "distance_to_the_next_conduction_band_eV": 0.18, "hole_mass_mₑ": 1.0, "hole_masses_by_direction_mₑ": {"in the ab plane": 0.69, "along c": 19}, "hole_density_of_states_mass_mₑ": 2.5, "effective_density_of_valence_states_at_300_K_per_cm3": 9.8e+19, "valence_top_at": "Γ", "distance_to_the_next_valence_band_eV": 0.0}, "ground_state": {"method": "r²SCAN+rVV10", "program": "dft", "energy_above_hull_meV_per_atom": 16, "magnetic_order": "none"}, "notes_on_the_results": {"notes": ["The conduction band comes within 0.02 eV of its bottom at Γ too.", "Electrons, whose edge lies at the zone-boundary point k = (0, 0, 1.5): 1100 mₑ in the ab plane and 8200 along c, with a harmonic mean of 1600. Their band comes within 0.02 eV of that edge at Γ, where the gap counts as direct. Their density-of-states mass, with all bands and valleys, is 29.7 mₑ. At the edge's own wavevector, the next band lies 0.22 eV higher. Among the states within 0.1 eV of the edge, that vertical distance falls to about 0.18 eV.", "Two bands meet at the valence top, to within 5 meV.", "HSE06 puts a band edge in another valley, so the masses may differ from these.", "The conduction band may be cerium's 4f, which r²SCAN misplaces.", "The remaining notes are on the crystal's structure and ground state.", "At its size, the gap in r²SCAN+rVV10 is typically 20 to 40% too narrow, by our tests, and can be under half the real one.", "Its Ce comes out tetravalent, with no moment, which is doubtful in a compound without N, O, F or Cl: in our tests Ce was trivalent in all 30 such compounds that had a gap and a measured structure, though most of their formulas ask for that. So the real crystal, if it exists, may have moments on Ce, and then a narrower gap or none, whatever the method's usual error."], "on_the_method": {"known_error": "We have no test on bands as narrow as its electrons', whose masses depend strongly on the functional, and whose real carriers often hop as small polarons."}}, "run_times": {"this_property": ["r²SCAN+rVV10 single point with band energies, 6 runs (15 atoms, 25 k-points): from 11 s (bands at 20 k-points) to 70 s (bands at 320 k-points) on 16 vCPUs, summing to 3.9 min.", "r²SCAN+rVV10 single point with band energies (15 atoms, 25 k-points, bands at 1 k-point): 16 s on 4 vCPUs (Intel Xeon).", "BoltzTraP2, band interpolation and Boltzmann transport (15 atoms, 11 bands, 489 irreducible k-points): 9 s on 4 vCPUs (AMD EPYC).", "Together these used 64 vCPU-minutes."]}}